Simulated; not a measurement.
{"film": "NiAl", "face": "NiAl(110)", "precursor": "Ni(iPr-amd)2", "co_reactants": ["Al(C2H5)3"], "abbreviations": {"HiPr-amd": "N,N'-diisopropylacetamidine, C8H18N2", "iPr-amd": "N,N'-diisopropylacetamidinate, C8H17N2"}, "about": "A calculated cycle of thermal atomic layer deposition (ALD), in growth on one face of the film itself, so it says nothing of nucleation on another material. Its values are calculated, and use a measurement only where they say so. The precursor and the process may never have been tried, and volatility wasn't calculated. * marks an adsorbed species, (g) a gas and (s) a solid. Formulas show which atoms are joined, and no multiple bonds.", "caveat": "In rev-vdW-DF2's tests of this slab with Cl, CO and an adatom, a finer k-mesh than the energies' moved an energy of adsorption by up to 0.02 eV (1.2%), a wider cell (where the site was the same) by 0.01 eV (1.1%), and more held layers by 0.04 eV (2.9%), where the percentages are of those energies' mean size.", "series": ["Thermal ALD on NiAl(110) with Al(C2H5)3, in which the metal's precursor changes", "Thermal ALD on NiAl(110) from Ni(iPr-amd)2, in which the co-reactant changes", "Thermal ALD from Ni(iPr-amd)2 and Al(C2H5)3, in which the film or its face changes"], "conditions": "Ni(iPr-amd)2 at 10 Pa for 2 s, then Al(C2H5)3 at 100 Pa for 10 s, each followed by 5 s in vacuum. Single Al(C2H5)3 units are in equilibrium with larger molecules, which are taken to land as such units with no barrier.", "method": {"slab": "The slab was cut from the crystal at rev-vdW-DF2's lattice (a = 2.881 Å), and is 6.2 Å thick, with its lowest 50% of atoms held and Al and Ni outermost. In rev-vdW-DF2 it had the lowest surface energy of 8 endings of 5 low-index faces that aren't polar, each in its smallest cell, at chemical potentials midway between those of the film's equilibria with its two neighbouring solids.", "dft": "Plane-wave PAW DFT in our DFT code. Each adsorbed fragment and each step was calculated alone on a slab about 11 to 14 Å wide. Learned potentials proposed poses and paths, and rev-vdW-DF2 gave the structures and the adsorbates' harmonic vibrations. r²SCAN+rVV10, optB88-vdW and RPBE are single points on those. optB88-vdW is close kin to rev-vdW-DF2, so their agreement shows little. RPBE has no dispersion, and can leave a molecule unbound on those structures, which acts as a false barrier to its landing, so its kinetics means little for bulky precursors.", "network": "The steps were listed by rule: the loss of each ligand, the scissions of small fragments, chosen transfers of H and of ligands, and the ways to volatile products. A step outside that list may be faster. A metal complex or silane that any of our cycles doses is taken only in the pose in which it lands, even where a step makes it on the face. Some have a form that is lower by 0.2 to about 2 eV, so such a step can be far too slow. A larger ligand breaks down only by the one or two routes that a rough search with the learned potential PET-MAD found easiest, and takes H in one order. That choice matters: for one Ru precursor, adding other cycles' carbon fragments cut the growth 7 to 600 times, and the precursor's own deposition thousands of times. The co-reactant by itself runs on all this cycle's steps, which depend on the precursor's ligands, so its own deposit, and whether growth counts as self-limited, can differ greatly between cycles on one face.", "rates": "Harmonic transition-state theory, on the adsorbates' own modes less a saddle's lowest, with those under 50 cm⁻¹ raised to that, and ideal gases with their full entropy. There's no tunnelling, and equivalent paths count once. Diffusion and a molecule's landing in its adsorbed state are assumed to have no barrier. An atom joins or leaves a solid, with no barrier, as a bare adatom. On a flat face a lone one usually lies well above the solid, so the last ligand may leave more easily at a real step or island. A metal atom can also do so with one of the face's O, as at a kink, and in a further run with one halogen. Either can give etching, which may or may not be real. Where DFT's layers of a compound film's own elements, or of Al or Zn, gather into islands, atoms also pass straight between those and the solids, which can speed etching as well as growth, though a step's values are a lone adatom's. Other atoms first have to leave theirs.", "simulation": "Our own mean-field rate equations, with 15 sites a nm² and nothing fitted to measurements, ran from the clean face for up to 100 cycles. Residues can go on building up for thousands, so even a growth that isn't marked as still changing may later fall, or stop. By-products never return, one with a metal, Si or B but no C or H leaves no faster than its vapour pressure in that functional allows (where it isn't also a reactant, and the calculated solids and 100 Pa of O2 can make it up; RPBE's is often many powers of ten above the others', and can give false etching), and the face keeps its structure. In a cycle, residues stay on top and block the face, and a solid that their chemical potentials favour is only noted. The precursor was also run by itself, on the steps that all its cycles on this face share, and once more with its metal's carbides, nitrides, oxides and phosphides free to grow and one atomic layer of the film within reach. Any carbon of its own can also become graphite, with no barrier, in a third such run, and in no other. In those three its own O, and its N except on a nitride, are crowded as its other fragments are. No other solid has a surface of its own, so the model can miss the growth of an oxide that ends a real window. The cycles ended sooner only where they repeated exactly, or were very slow to integrate. Any others are marked as still changing if their deposit varied by over 5% plus 0.005 atoms a nm² in the last 30, unless they swing. A swing's mean can depend on the time steps. The metal and each calculated compound of the film's two elements can grow, with no barrier to nucleation or to mixing, though a bare metal atom reaches a compound only through its pure solid, and one atomic layer of the earlier film can react in each cycle, or in the whole of a reactant's run by itself. Many windows rest on that depth. Bare foreign adatoms that are under 1e-20 a site name no solid, unless the face also holds islands of them, or bare carbon chains.", "crowding": "A fragment's binding weakens as in DFT's layers of it, or of one with the same two or more atoms other than H, and steeply beyond the densest, which a small cell can make too sharp for a large ligand. Any other, and NH3, is raised by the layer's spreading pressure times its van der Waals footprint, and if it's volatile by at most its binding. Any attraction in DFT's layers is left out, unless single atoms gather into islands. A gas with a calculated vapour pressure counts as volatile above 1e-4 Pa, a sharp switch that can itself start or stop the growth. Only this cycle's own layers lend their curves, so another cycle on this face may crowd the same fragment differently. A molecule that may lie on top of the layer takes almost no room, so one that evaporates slowly can pile up past a layer. A metal complex's saddle is raised as its reactants are, and any other by the mean of its two sides. There are no hydrogen bonds between unlike species, so NH3 and H2O are hindered too much. In 5678 of our rev-vdW-DF2 calculations of a fragment or a saddle in a layer of another, made after this rule was chosen, the mean rise was 0.52 eV, and 0.80 eV by this rule, whose mean error was 0.50 eV (77% of the rises' mean size). 40% of those layers were of O, CO, Cl or F, and 75% on pure metals. A full layer can jam, since a step's products need their whole size in it, which can give a false lack of growth. Growth can be very sensitive to those sizes: making one residue 7% smaller cut one cycle's a hundredfold, and giving fragments that differ only in H their own sizes, in place of one, moved some onsets by over 200 K, in several functionals alike. The model also assumes that H crowds only H, that bare metal atoms crowd only each other, that a co-reactant's own O, N, halogen, Si, B, Al or Zn species crowd only each other (but for O beside a halide or oxide precursor), and that all the rest crowd each other. In DFT's layers those groups do crowd each other. The assumption stands in for a real layer's defects and for reactions on top of it, so the groups' amounts can add up to more than a real face holds. One further run has a single group. Where a layer was calculated in two cells, and its lone fragment binds more strongly in the wider one than in the narrower, that gain is left out, as is any smaller repulsion."}, "checks_against_measurements": ["This model missed our pass mark against published processes (70% of each outcome right, and temperatures within 50 K, better than guessing their median and 75% in order). So did an earlier version, whose cases guided its changes. It ran at its own doses, on flat faces, and is fitted to no case, but wasn't built blind to any. Growth counted, self-limited or not, at any temperature that the paper tried, unless one foreign solid stayed favoured. The figures are rev-vdW-DF2's. Its new cases are too few for a pass. Of 6 processes that grew the metal, it grew it in 3, but all of those are just old cases with one more dose. In 6 that grew an oxide or a nitride, it grew no metal, but nothing else either. For 7 precursors, its temperatures of decomposition were a mean 219 K from the published ones (42% of the absolute temperature; +162 K with its sign), or 120 K (23%; +40 K) if their carbon can become graphite, against 85 K for guessing their median. Many of the published ones are only upper bounds, and one is disputed. On the old cases, which are no test of the changes, it grew the metal in 19 of the 24 that did (RPBE in 4, and rev-vdW-DF2 in 2 if every adsorbate crowds every other), and wrongly in 3 of the 11 that didn't. It was off by 78 K (16%; +58 K) in 18 lowest reported temperatures of growth, against 47 K for guessing, and by 267 K (50%; +255 K) in 8 of decomposition, or 126 K (24%; +37 K) with graphite, against 86 K. Temperatures outside 50 to 650 °C count as those ends, and without graphite 9 of the 15 precursors didn't decompose below 650 °C. Most of the processes that grew the metal burn the ligands of Ru, Rh or Ir, and none confirms the model's growth from a chloride, or of a silicide or an aluminide.", "Against the tabulated enthalpies of 26 whole reactions of 12 precursors (halides, carbonyls and RuO₄), for each molecule of precursor, the mean absolute error was 1.57 eV (47% of the mean size) in rev-vdW-DF2, 1.59 (47%) in r²SCAN+rVV10, 1.94 (57%) in optB88-vdW and 1.76 (52%) in RPBE. Every one was too far uphill in every method, so the methods' spread doesn't show this error. VASP repeated three of them in all but RPBE, and was a further 0.05 to 0.36 eV uphill (2% to 13% of the error). In rev-vdW-DF2, 93 differences between them of over 0.3 eV (5.1 on average) were 15% off, and 95% had the right sign. So rev-vdW-DF2 missed our pass mark (0.5 eV and 15%). For 3 that burn two precursors' ligands, the mean absolute error was 5.53 eV (8.9% of the mean size) in rev-vdW-DF2, 4.46 (7.1%) in r²SCAN+rVV10, 5.67 (9.1%) in optB88-vdW and 4.88 (7.8%) in RPBE. So rev-vdW-DF2 missed our pass mark (the same).", "Against 15 barriers of small molecules on Ru, Rh, Ir and NiAl, derived from measurements (three are those of functionals that match molecular beams, one of them RPBE), the mean absolute error was 0.41 eV (46% of the mean size) in rev-vdW-DF2, 0.50 (55%) in r²SCAN+rVV10, 0.35 (39%) in optB88-vdW and 0.16 (18%) in RPBE. On average rev-vdW-DF2 put the 7 from the gas 0.56 eV (77%) too low, the 5 splittings on the surface 0.29 eV (31%) too low and the 3 recombinations 0.28 eV (22%) too high. In rev-vdW-DF2, 29 differences between them of over 0.2 eV (0.87 on average) were 58% off, and 86% had the right sign. So rev-vdW-DF2 missed our pass mark (0.2 eV and 25%, with differences under 50% off and 85% right in sign). RPBE met it. Trends between faces are barely tested. No measured case had a halogen, a precursor or a large ligand, or was on Mo or a silicide.", "Against 9 binding energies of H, O and small molecules on Ru, Rh and Ir, derived from measurements, the mean absolute error was 0.33 eV (29% of the mean size) in rev-vdW-DF2, 0.49 (43%) in r²SCAN+rVV10, 0.33 (29%) in optB88-vdW and 0.29 (25%) in RPBE. In rev-vdW-DF2, all of them were too strong. RPBE's error is mostly that of NH₃ and two alkanes, which it binds too weakly or not at all. In rev-vdW-DF2, 7 differences between them of over 0.2 eV (0.61 on average) were 25% off, and 100% had the right sign. So rev-vdW-DF2 missed our pass mark (0.2 eV and 25%, with differences under 50% off and 85% right in sign). Trends between faces are barely tested. No measured case had a halogen, a precursor or a large ligand, or was on Mo or a compound."], "this_network": {"fragments": 80, "steps": {"with a saddle": 115}, "layers": 15}, "how_steps_are_given": "Each functional's list is the reaction energy and the barrier (electronic, in eV), and log10 of the rate constant per second at 200, 300 and 400 °C. All are for the bare face, and count from reactants that lie apart, so crowding changes them. A rate is the constant times each reactant's coverage, and a landing's is for one site at its dose's pressure. The bonds and the prefactor are rev-vdW-DF2's, and the prefactor goes with the electronic barrier at 300 °C. The lists of fastest steps rank only scissions, chosen transfers and desorption, and not additions or most other reverse steps, which may be faster.", "cycle": {"simulation": "rev-vdW-DF2's at 400 °C", "outcome": "the cycles deposit an excess of the co-reactant's metal, with solid C favoured; the co-reactant by itself, from the clean face, goes on depositing its own metal", "route": "A closed route for one unit of film, which doesn't run at any useful rate. It's pieced together from the commonest steps in any of that simulation's cycles, with a preference for taking up a co-reactant and for ordinary by-products.", "net": {"reaction": "Ni(iPr-amd)2(g) + Al(C2H5)3(g) → NiAl(s) + HiPr-amd(g) + CH3CHCH2(g) + CH3CCH(g) + CH3CN(g) + 3 C2H4(g) + 3 H2(g) + 1/2 N2(g)", "electronic energy, and free energy at 200, 300 and 400 °C with each gas at 1 bar, in eV": {"rev-vdW-DF2": [4.96, -2.14, -3.4, -4.65], "r²SCAN+rVV10": [5.7, -1.41, -2.66, -3.91], "optB88-vdW": [5.03, -2.07, -3.32, -4.57], "RPBE": [3.06, -4.04, -5.3, -6.55]}, "agreement": "The functionals agree on the sign at 300 °C, where they differ by up to 2.64 eV, or 72% of its mean size.", "by_other_methods": {"about": "Enthalpy at 298 K, partly from measurement. The gases and the solid's free atoms are in each method, in Gaussians, with rev-vdW-DF2's vibrations. The atoms condense by their elements' measured enthalpies of sublimation (CRC Handbook, 2000), and a compound forms from its elements in rev-vdW-DF2. It has no spin–orbit coupling, whose lowering of a heavy atom would put deposition further downhill. No rate or simulation uses it. Against the tabulated enthalpies of 12 reductions of gaseous halides and oxides by H₂, the mean absolute error was 0.46 eV (20% of the mean size) in ωB97M-V, 0.55 (23%) in ωB97M(2) and 0.35 (15%) in CCSD(T). So ωB97M-V missed our pass mark (0.5 eV and 15%). On the 26 reactions by which the slabs' methods were checked, the mean absolute error was 0.72 eV (21% of the mean size) in ωB97M-V, 0.85 (25%) in ωB97M(2) and 0.32 (9.4%) in CCSD(T). On the 3 that burn ligands, the mean absolute error was 1.68 eV (2.7% of the mean size) in ωB97M-V, 1.68 (2.7%) in ωB97M(2) and 0.32 (2.1%) in CCSD(T) (on the 1 that gave a value). No scored case had Rh or Ir. The double hybrid ωB97M(2) can break down on Ni and Co complexes: it gives 4.0 eV for Ni(CO)4 → Ni + 4 CO, over twice CCSD(T)'s 1.9. No scored case had Co.", "enthalpy_at_25_°C_eV": {"ωB97M-V": 3.98, "ωB97M(2)": 4.16}}}, "doses": [{"dose": "Ni(iPr-amd)2", "sum": "Ni(iPr-amd)2(g) + Al* → NiAl(s) + HiPr-amd(g) + CH3CHCH2(g) + CH3CCH(g) + CH3CN(g) + 3/2 H2(g) + N*", "steps": [{"step": "Ni(iPr-amd)2(g) → Ni(iPr-amd)2*", "rev-vdW-DF2": [-2.07, 0.0, 3.6, 3.6, 3.6], "r²SCAN+rVV10": [-2.23, 0.0, 3.6, 3.6, 3.6], "optB88-vdW": [-2.36, 0.0, 3.6, 3.6, 3.6], "RPBE": [1.0, 1.0, -15.9, -13.9, -12.5]}, {"step": "Ni(iPr-amd)2* → Ni(iPr-amd)* + iPr-amd*", "rev-vdW-DF2": [-1.42, 0.21, 10.8, 11.2, 11.4], "r²SCAN+rVV10": [-1.31, 0.03, 12.6, 12.7, 12.7], "optB88-vdW": [-1.35, 0.19, 11.0, 11.3, 11.6], "RPBE": [-1.85, 0.27, 10.1, 10.6, 10.9], "bonds_at_the_saddle": "Ni–N 2.82 Å", "log10_prefactor": 13.0}, {"step": "Ni(iPr-amd)* → Ni(CH3CH(CH2)NC(CH3)NCH(CH3)CH3)* + H*", "rev-vdW-DF2": [0.47, 0.75, 6.1, 7.3, 8.1], "r²SCAN+rVV10": [0.25, 0.74, 6.3, 7.4, 8.2], "optB88-vdW": [0.59, 0.84, 5.1, 6.5, 7.4], "RPBE": [0.84, 0.85, 4.8, 6.1, 7.1], "bonds_at_the_saddle": "C–H 1.58 Å", "log10_prefactor": 13.9}, {"step": "Ni(CH3CH(CH2)NC(CH3)NCH(CH3)CH3)* → Ni* + CH3CH(CH2)NC(CH3)NCH(CH3)CH3*", "rev-vdW-DF2": [0.2, 0.42, 7.8, 8.6, 9.2], "r²SCAN+rVV10": [0.34, 0.56, 6.3, 7.4, 8.1], "optB88-vdW": [0.17, 0.42, 7.9, 8.7, 9.2], "RPBE": [0.34, 0.71, 4.8, 6.1, 7.1], "bonds_at_the_saddle": "Ni–N 3.12 Å", "log10_prefactor": 12.3}, {"step": "CH3CH(CH2)NC(CH3)NCH(CH3)CH3* → CH3CH(CH3)NC(CH3)N* + CH3CHCH2*", "rev-vdW-DF2": [-0.24, 0.75, 5.7, 7.1, 8.1], "r²SCAN+rVV10": [-0.3, 0.79, 5.4, 6.8, 7.8], "optB88-vdW": [-0.23, 0.71, 6.2, 7.5, 8.4], "RPBE": [-0.33, 0.94, 3.7, 5.4, 6.7], "bonds_at_the_saddle": "C–N 2.11 Å", "log10_prefactor": 13.7}, {"step": "CH3CH(CH3)NC(CH3)N* → CH3C(CH3)NC(CH3)N* + H*", "rev-vdW-DF2": [0.64, 1.01, 3.4, 5.0, 6.1], "r²SCAN+rVV10": [0.52, 0.98, 3.7, 5.2, 6.3], "optB88-vdW": [0.76, 1.11, 2.3, 4.1, 5.3], "RPBE": [0.81, 1.31, 0.2, 2.3, 3.8], "bonds_at_the_saddle": "C–H 1.79 Å", "log10_prefactor": 13.8}, {"step": "CH3C(CH3)NC(CH3)N* → CH3C(CH2)NC(CH3)N* + H*", "rev-vdW-DF2": [0.08, 0.69, 7.2, 8.2, 8.9], "r²SCAN+rVV10": [0.06, 0.74, 6.7, 7.8, 8.6], "optB88-vdW": [0.04, 0.7, 7.1, 8.1, 8.8], "RPBE": [0.03, 0.84, 5.6, 6.9, 7.8], "bonds_at_the_saddle": "C–H 1.69 Å", "log10_prefactor": 14.3}, {"step": "CH3C(CH2)NC(CH3)N* → CH3C(CH)NC(CH3)N* + H*", "rev-vdW-DF2": [-0.01, 0.68, 5.9, 6.9, 7.7], "r²SCAN+rVV10": [-0.24, 0.53, 7.5, 8.2, 8.8], "optB88-vdW": [0.13, 0.84, 4.2, 5.5, 6.4], "RPBE": [0.38, 1.07, 1.7, 3.5, 4.7], "bonds_at_the_saddle": "C–H 1.62 Å", "log10_prefactor": 12.9}, {"step": "CH3C(CH)NC(CH3)N* → CH3C(CH)N* + CH3CN*", "rev-vdW-DF2": [0.34, 1.36, -0.4, 2.0, 3.7], "r²SCAN+rVV10": [0.19, 1.37, -0.5, 2.0, 3.7], "optB88-vdW": [0.35, 1.34, -0.1, 2.2, 3.9], "RPBE": [0.39, 1.5, -1.8, 0.8, 2.7], "bonds_at_the_saddle": "N–C 2.05 Å", "log10_prefactor": 14.0}, {"step": "CH3C(CH)N* → CH3C(C)N* + H*", "rev-vdW-DF2": [0.48, 1.0, 3.7, 5.3, 6.5], "r²SCAN+rVV10": [0.42, 1.0, 3.6, 5.3, 6.5], "optB88-vdW": [0.52, 1.05, 3.2, 4.9, 6.1], "RPBE": [0.57, 1.1, 2.6, 4.4, 5.7], "bonds_at_the_saddle": "C–H 1.69 Å", "log10_prefactor": 14.1}, {"step": "iPr-amd* + H* → HiPr-amd*", "rev-vdW-DF2": [0.2, 0.8, 4.5, 6.0, 7.0], "r²SCAN+rVV10": [0.35, 0.91, 3.4, 5.1, 6.2], "optB88-vdW": [0.17, 0.84, 4.1, 5.7, 6.8], "RPBE": [-0.3, 0.78, 4.8, 6.2, 7.2], "bonds_at_the_saddle": "N–H 1.40 Å", "log10_prefactor": 13.1}, {"step": "HiPr-amd* → HiPr-amd(g)", "rev-vdW-DF2": [1.4, 1.4, 4.6, 7.1, 8.8], "r²SCAN+rVV10": [1.47, 1.47, 3.9, 6.4, 8.2], "optB88-vdW": [1.56, 1.56, 3.0, 5.7, 7.6], "RPBE": [0.05, 0.05, 13.0, 13.1, 13.1], "log10_prefactor": 19.4}, {"step": "CH3C(C)N* → CH3CC* + N*", "rev-vdW-DF2": [0.04, 1.23, 1.0, 3.3, 4.9], "r²SCAN+rVV10": [-0.06, 1.27, 0.6, 2.9, 4.6], "optB88-vdW": [0.0, 1.18, 1.7, 3.8, 5.3], "RPBE": [0.15, 1.2, 1.4, 3.6, 5.2], "bonds_at_the_saddle": "C–N 2.08 Å", "log10_prefactor": 14.1}, {"step": "CH3CHCH2* → CH3CHCH2(g)", "rev-vdW-DF2": [0.42, 0.42, 13.0, 13.1, 13.1], "r²SCAN+rVV10": [0.55, 0.55, 11.7, 12.5, 13.1], "optB88-vdW": [0.38, 0.38, 13.0, 13.1, 13.1], "RPBE": [-0.35, 0.0, 13.0, 13.1, 13.1], "log10_prefactor": 16.7}, {"step": "CH3CC* + H* → CH3CCH*", "rev-vdW-DF2": [-0.39, 0.94, 3.6, 5.4, 6.7], "r²SCAN+rVV10": [-0.33, 0.98, 3.2, 5.1, 6.4], "optB88-vdW": [-0.42, 1.0, 3.0, 4.9, 6.2], "RPBE": [-0.5, 0.85, 4.6, 6.2, 7.3], "bonds_at_the_saddle": "C–H 1.58 Å", "log10_prefactor": 13.7}, {"step": "CH3CCH* → CH3CCH(g)", "rev-vdW-DF2": [2.01, 2.01, -3.4, 0.2, 2.7], "r²SCAN+rVV10": [2.29, 2.29, -6.5, -2.4, 0.5], "optB88-vdW": [1.94, 1.94, -2.7, 0.8, 3.2], "RPBE": [1.13, 1.13, 5.8, 7.8, 9.2], "log10_prefactor": 17.8}, {"step": "CH3CN* → CH3CN(g)", "rev-vdW-DF2": [1.11, 1.11, 5.4, 7.4, 8.7], "r²SCAN+rVV10": [1.38, 1.38, 2.6, 5.0, 6.7], "optB88-vdW": [1.07, 1.07, 5.9, 7.8, 9.1], "RPBE": [0.13, 0.13, 13.0, 13.1, 13.1], "log10_prefactor": 17.2}, {"step": "2 H* → H2*", "times": "3/2", "note": "Its top is the highest of several saddles.", "rev-vdW-DF2": [0.57, 0.78, 5.4, 6.9, 7.9], "r²SCAN+rVV10": [0.86, 0.87, 4.4, 6.1, 7.3], "optB88-vdW": [0.44, 0.78, 5.5, 7.0, 8.0], "RPBE": [0.36, 0.74, 5.8, 7.3, 8.3], "bonds_at_the_saddle": "H–H 1.26 Å", "log10_prefactor": 13.8}, {"step": "H2* → H2(g)", "times": "3/2", "rev-vdW-DF2": [0.04, 0.04, 11.8, 11.7, 11.6], "r²SCAN+rVV10": [0.04, 0.04, 11.8, 11.7, 11.6], "optB88-vdW": [0.05, 0.05, 11.6, 11.6, 11.5], "RPBE": [-0.01, 0.0, 12.3, 12.1, 11.9], "log10_prefactor": 12.0}, {"step": "Ni* → Ni(s)", "reaction_energy_eV": {"rev-vdW-DF2": -0.96, "r²SCAN+rVV10": -1.2, "optB88-vdW": -0.92, "RPBE": -0.87}}, {"step": "Ni(s) + Al* → NiAl(s)", "reaction_energy_eV": {"rev-vdW-DF2": -1.5, "r²SCAN+rVV10": -1.62, "optB88-vdW": -1.43, "RPBE": -1.6}}]}, {"dose": "Al(C2H5)3", "sum": "Al(C2H5)3(g) + N* → Al* + 3 C2H4(g) + 3/2 H2(g) + 1/2 N2(g)", "steps": [{"step": "Al(C2H5)3(g) → Al(C2H5)3*", "rev-vdW-DF2": [-1.2, 0.0, 4.9, 4.8, 4.8], "r²SCAN+rVV10": [-1.37, 0.0, 4.9, 4.8, 4.8], "optB88-vdW": [-1.25, 0.0, 4.9, 4.8, 4.8], "RPBE": [0.16, 0.16, -3.0, -2.5, -2.1]}, {"step": "Al(C2H5)3* → Al(C2H5)2* + C2H5*", "rev-vdW-DF2": [-0.11, 11.1, 11.5, 11.8], "r²SCAN+rVV10": [-0.06, 0.19, 11.3, 11.7, 11.9], "optB88-vdW": [-0.11, 0.27, 10.5, 11.0, 11.3], "RPBE": [-0.32, 0.26, 10.6, 11.1, 11.4], "bonds_at_the_saddle": "Al–C 3.17 Å", "log10_prefactor": 13.4}, {"step": "Al(C2H5)2* → Al(C2H5)* + C2H5*", "rev-vdW-DF2": [0.32, 0.43, 7.0, 7.8, 8.3], "r²SCAN+rVV10": [0.33, 0.35, 7.9, 8.5, 8.9], "optB88-vdW": [0.32, 0.47, 6.6, 7.4, 8.0], "RPBE": [0.27, 0.61, 5.0, 6.1, 6.9], "bonds_at_the_saddle": "Al–C 3.11 Å", "log10_prefactor": 11.5}, {"step": "Al(C2H5)* → Al* + C2H5*", "rev-vdW-DF2": [1.25, 1.41, -2.5, 0.0, 1.8], "r²SCAN+rVV10": [1.5, 1.6, -4.6, -1.7, 0.4], "optB88-vdW": [1.2, 1.41, -2.5, 0.1, 1.9], "RPBE": [1.52, 1.84, -7.1, -3.8, -1.4], "bonds_at_the_saddle": "Al–C 3.06 Å", "log10_prefactor": 12.4}, {"step": "C2H5* → C2H4* + H*", "times": "3", "rev-vdW-DF2": [0.06, 0.78, 5.2, 6.5, 7.3], "r²SCAN+rVV10": [-0.15, 0.64, 6.7, 7.7, 8.4], "optB88-vdW": [0.21, 0.94, 3.5, 5.0, 6.1], "RPBE": [0.27, 0.94, 3.5, 5.0, 6.1], "bonds_at_the_saddle": "C–H 1.50 Å", "log10_prefactor": 13.3}, {"step": "C2H4* → C2H4(g)", "times": "3", "rev-vdW-DF2": [0.49, 0.49, 11.4, 12.1, 12.6], "r²SCAN+rVV10": [0.65, 0.65, 9.7, 10.7, 11.4], "optB88-vdW": [0.44, 0.44, 12.0, 12.6, 13.0], "RPBE": [-0.11, 0.0, 13.0, 13.1, 13.1], "log10_prefactor": 16.5}, {"step": "2 H* → H2*", "times": "3/2", "values": "as above"}, {"step": "H2* → H2(g)", "times": "3/2", "values": "as above"}, {"step": "2 N* → N2*", "times": "1/2", "rev-vdW-DF2": [0.67, 2.58, -14.1, -9.4, -6.0], "r²SCAN+rVV10": [0.88, 2.85, -17.1, -11.8, -8.1], "optB88-vdW": [0.76, 2.63, -14.7, -9.8, -6.4], "RPBE": [-0.04, 2.4, -12.2, -7.8, -4.7], "bonds_at_the_saddle": "N–N 1.81 Å", "log10_prefactor": 13.3}, {"step": "N2* → N2(g)", "times": "1/2", "rev-vdW-DF2": [0.16, 0.16, 13.0, 13.1, 13.1], "r²SCAN+rVV10": [0.24, 0.24, 13.0, 13.1, 13.1], "optB88-vdW": [0.15, 0.15, 13.0, 13.1, 13.1], "RPBE": [0.0, 13.0, 13.1, 13.1], "log10_prefactor": 14.5}]}]}, "competing_reactions": {"fastest_steps_of_each_reactant_and_ligand": {"Ni(iPr-amd)2*": [{"step": "Ni(iPr-amd)2* → Ni(iPr-amd)* + iPr-amd*", "values": "as above"}, {"step": "Ni(iPr-amd)2* + H* → Ni(iPr-amd)* + HiPr-amd*", "note": "Its top is the highest of several saddles.", "rev-vdW-DF2": [-1.22, 0.49, 7.6, 8.6, 9.2], "r²SCAN+rVV10": [-0.97, 0.64, 6.1, 7.3, 8.1], "optB88-vdW": [-1.18, 0.55, 7.0, 8.1, 8.8], "RPBE": [-2.15, 0.6, 6.5, 7.6, 8.4], "bonds_at_the_saddle": "Ni–N 1.99 Å, N–H 1.46 Å", "log10_prefactor": 12.9}, {"step": "Ni(iPr-amd)2* → Ni(CH3CH(CH2)NC(CH3)NCH(CH3)CH3)(iPr-amd)* + H*", "rev-vdW-DF2": [-0.84, 0.97, 3.9, 5.5, 6.6], "r²SCAN+rVV10": [-0.94, 0.77, 6.1, 7.2, 8.1], "optB88-vdW": [-0.71, 1.09, 2.6, 4.4, 5.7], "RPBE": [-0.17, 1.24, 1.0, 3.1, 4.5], "bonds_at_the_saddle": "C–H 1.60 Å", "log10_prefactor": 14.0}, {"step": "Ni(iPr-amd)2* → Ni(iPr-amd)2(g)", "rev-vdW-DF2": [2.07, 2.07, -0.2, 3.6, 6.2], "r²SCAN+rVV10": [2.23, 2.23, -1.9, 2.2, 5.0], "optB88-vdW": [2.36, 2.36, -3.3, 1.0, 4.0], "RPBE": [-1.0, 0.0, 13.0, 13.1, 13.1], "log10_prefactor": 21.8}], "Al(C2H5)3*": [{"step": "Al(C2H5)3* → Al(C2H5)2* + C2H5*", "values": "as above"}, {"step": "Al(C2H5)3* → Al(C2H5)3(g)", "rev-vdW-DF2": [1.2, 1.2, 6.4, 8.5, 9.9], "r²SCAN+rVV10": [1.37, 1.37, 4.5, 6.9, 8.6], "optB88-vdW": [1.25, 1.25, 5.8, 8.0, 9.5], "RPBE": [-0.16, 0.0, 13.0, 13.1, 13.1], "log10_prefactor": 19.0}], "iPr-amd*": [{"step": "iPr-amd* → CH3CH(CH2)NC(CH3)NCH(CH3)CH3* + H*", "rev-vdW-DF2": [0.41, 1.2, 1.0, 3.0, 4.4], "r²SCAN+rVV10": [1.14, 1.6, 3.5, 4.8], "optB88-vdW": [0.5, 1.31, -0.2, 2.0, 3.6], "RPBE": [0.64, 1.38, -1.1, 1.3, 3.0], "bonds_at_the_saddle": "C–H 1.56 Å", "log10_prefactor": 13.5}, {"step": "iPr-amd* → CH3CH(CH3)NC(CH3)NC(CH3)CH3* + H*", "rev-vdW-DF2": [0.5, 1.2, 1.0, 2.9, 4.3], "r²SCAN+rVV10": [0.32, 1.16, 1.5, 3.3, 4.6], "optB88-vdW": [0.64, 1.33, -0.3, 1.9, 3.4], "RPBE": [0.83, 1.72, -4.5, -1.6, 0.4], "bonds_at_the_saddle": "C–H 1.65 Å", "log10_prefactor": 13.5}], "C2H5*": [{"step": "C2H5* → CH3CH* + H*", "rev-vdW-DF2": [0.35, 0.78, 5.6, 6.9, 7.7], "r²SCAN+rVV10": [0.12, 0.67, 6.9, 7.9, 8.6], "optB88-vdW": [0.5, 0.88, 4.5, 5.9, 6.9], "RPBE": [0.62, 1.0, 3.3, 5.0, 6.1], "bonds_at_the_saddle": "C–H 1.88 Å", "log10_prefactor": 13.7}, {"step": "C2H5* → C2H4* + H*", "values": "as above"}, {"step": "C2H5* → CH2* + CH3*", "rev-vdW-DF2": [0.75, 1.4, -1.8, 0.6, 2.4], "r²SCAN+rVV10": [0.45, 1.27, -0.5, 1.7, 3.3], "optB88-vdW": [0.91, 1.53, -3.2, -0.5, 1.4], "RPBE": [1.13, 1.62, -4.2, -1.3, 0.7], "bonds_at_the_saddle": "C–C 2.12 Å", "log10_prefactor": 12.9}]}, "the_precursor_alone": {"about": "One dose and purge of the precursor on the clean face at 400 °C, in rev-vdW-DF2's simulation.", "gases_given_off_less_taken_up_per_nm2": {"H2(g)": 14, "CH3CN(g)": 4.7, "CH3CHCH2(g)": 4.7, "Ni(iPr-amd)2(g)": -3.7, "CH3CCH(g)": 2.0, "HCN(g)": 1.9, "HiPr-amd(g)": 1.8}, "left_on_each_nm2": {"C2*": 3.0, "N*": 2.9, "Al(iPr-amd)*": 0.051}, "one_of_its_routes": "3/2 NiAl(s) + Ni(iPr-amd)2(g) → 1/2 Ni5Al3(s) + HiPr-amd(g) + CH3CHCH2(g) + CH3CCH(g) + CH3CN(g) + 3/2 H2(g) + N*", "steps": [{"step": "Ni(iPr-amd)2(g) → Ni(iPr-amd)2*", "values": "as above"}, {"step": "Ni(iPr-amd)2* → Ni(iPr-amd)* + iPr-amd*", "values": "as above"}, {"step": "Ni(iPr-amd)* → Ni(CH3CH(CH2)NC(CH3)NCH(CH3)CH3)* + H*", "values": "as above"}, {"step": "Ni(CH3CH(CH2)NC(CH3)NCH(CH3)CH3)* → Ni* + CH3CH(CH2)NC(CH3)NCH(CH3)CH3*", "values": "as above"}, {"step": "CH3CH(CH2)NC(CH3)NCH(CH3)CH3* → CH3CH(CH3)NC(CH3)N* + CH3CHCH2*", "values": "as above"}, {"step": "CH3CH(CH3)NC(CH3)N* → CH3C(CH3)NC(CH3)N* + H*", "values": "as above"}, {"step": "CH3C(CH3)NC(CH3)N* → CH3C(CH2)NC(CH3)N* + H*", "values": "as above"}, {"step": "CH3C(CH2)NC(CH3)N* → CH3C(CH)NC(CH3)N* + H*", "values": "as above"}, {"step": "CH3C(CH)NC(CH3)N* → CH3C(CH)N* + CH3CN*", "values": "as above"}, {"step": "CH3C(CH)N* → CH3C(C)N* + H*", "values": "as above"}, {"step": "iPr-amd* + H* → HiPr-amd*", "values": "as above"}, {"step": "HiPr-amd* → HiPr-amd(g)", "values": "as above"}, {"step": "CH3C(C)N* → CH3CC* + N*", "values": "as above"}, {"step": "CH3CHCH2* → CH3CHCH2(g)", "values": "as above"}, {"step": "CH3CC* + H* → CH3CCH*", "values": "as above"}, {"step": "CH3CCH* → CH3CCH(g)", "values": "as above"}, {"step": "CH3CN* → CH3CN(g)", "values": "as above"}, {"step": "2 H* → H2*", "times": "3/2", "values": "as above"}, {"step": "H2* → H2(g)", "times": "3/2", "values": "as above"}, {"step": "Ni* → Ni(s)", "values": "as above"}, {"step": "5/2 NiAl(s) → 1/2 Ni5Al3(s) + Al*", "times": "3/5", "reaction_energy_eV": {"rev-vdW-DF2": 1.19, "r²SCAN+rVV10": 1.42, "optB88-vdW": 1.12, "RPBE": 1.33}}, {"step": "2/3 Ni(s) + Al* → 1/3 Ni2Al3(s)", "times": "3/2", "reaction_energy_eV": {"rev-vdW-DF2": -1.22, "r²SCAN+rVV10": -1.33, "optB88-vdW": -1.2, "RPBE": -1.33}}, {"step": "5/9 Ni2Al3(s) → 2/9 Ni5Al3(s) + Al*", "times": "9/10", "reaction_energy_eV": {"rev-vdW-DF2": 0.91, "r²SCAN+rVV10": 1.05, "optB88-vdW": 0.9, "RPBE": 1.02}}]}, "by_thermodynamics": {"about": "Each reactant's most favourable overall reaction by itself or with the film, whatever its rate, among the calculated solids and this network's gases, by rev-vdW-DF2's free energy at 300 °C.", "Ni(iPr-amd)2": {"reaction": "23/2 NiAl(s) + Ni(iPr-amd)2(g) → 5/2 Ni5Al3(s) + 4 AlN(s) + 15/2 C(s) + 17/2 CH4(g)", "electronic energy, and free energy at 200, 300 and 400 °C with each gas at 1 bar, in eV": {"rev-vdW-DF2": [-12.91, -17.78, -18.63, -19.46], "r²SCAN+rVV10": [-13.22, -18.09, -18.94, -19.77], "optB88-vdW": [-13.97, -18.84, -19.69, -20.52], "RPBE": [-11.65, -16.52, -17.37, -18.2]}, "agreement": "The functionals agree on the sign at 300 °C, where they differ by up to 2.32 eV, or 12% of its mean size."}, "Al(C2H5)3": {"reaction": "2 NiAl(s) + Al(C2H5)3(g) → Ni2Al3(s) + 9/4 C(s) + 15/4 CH4(g)", "electronic energy, and free energy at 200, 300 and 400 °C with each gas at 1 bar, in eV": {"rev-vdW-DF2": [-2.68, -4.12, -4.39, -4.65], "r²SCAN+rVV10": [-2.75, -4.18, -4.45, -4.71], "optB88-vdW": [-2.64, -4.08, -4.34, -4.6], "RPBE": [-2.52, -3.95, -4.22, -4.48]}, "agreement": "The functionals agree on the sign at 300 °C, where they differ by up to 0.23 eV, or 5% of its mean size."}}, "decomposition_in_the_gas": {"method": "Single points in Gaussian bases in our DFT code, on PBE0-D3(BJ) structures, for the single steps that a search with the learned potential OrbMol-v2 found likeliest. Saddles have transition-state theory's rates, and bonds that break without one a ceiling, from rejoining at every collision. The rates are for 10 Pa of the vapour in 100 Pa of N2, and are forward ones alone, so less is lost where the products rejoin. Surfaces, chains and routes of several steps aren't counted, and can be far faster. Against 5 measured rates of silanes' and aluminium alkyls' eliminations at high pressure, the rates were off by a mean factor of 18.1 in ωB97M-V, 19.8 in PBE0-D3(BJ) and 86.0 in r²SCAN-D4. As free-energy barriers, in ωB97M-V, 8 differences between them of over 0.2 eV (0.68 on average) were 29% off, and 100% had the right sign. So ωB97M-V missed our pass mark (tenfold, with differences under 50% off and 85% right in sign). No transition metal's rate was checked, nor the slowing at low pressure. These rates aren't in the simulation.", "Ni(iPr-amd)2": {"no_result": "It isn't given here."}, "Al(C2H5)3": {"fastest_at_400_°C": "Al(C2H5)3 → AlH(C2H5)2 + C2H4", "log10 of the calculated channels' forward rate per second at 200, 300 and 400 °C": {"ωB97M-V": [-1.5, 1.0, 2.8], "PBE0-D3(BJ)": [-0.8, 1.6, 3.3], "r²SCAN-D4": [0.5, 2.6, 4.2], "ωB97M(2)": [-2.0, 0.6, 2.4], "CCSD(T)": [-1.8, 0.8, 2.6]}}}}, "simulated_growth": {"about": "Simulated every 25 °C. Growth is the metal's atoms a nm² in the last cycle, and counts from 0.15. It's unlimited, as in chemical vapour deposition, if it's over 30 or if a dose of the precursor by itself still deposits over a quarter as much after 200 to 1,900 s of it, on the shared steps, which lack any traps or routes that this cycle's add. That deposit may then still be changing, by tenfold or more. What one reactant deposits otherwise is named at about that share, and etching is a net loss of the metal. Such rates assume an endless supply of gas. Self-limited growth needn't be saturated, since the cycle may clear the residues that stop a reactant by itself. A window is where growth is self-limited, the metal's share of the deposit is within 9 at.% of the film's, the precursor doesn't go on depositing with its residues, and no foreign solid is named. One is named only if it's favoured at the end of every dose (in unlimited growth, of the precursor's), among the elements and the incomplete set of compounds, nearly all binary, that were calculated. The face also has to hold over one atom a nm² of each of its foreign elements, even if only in whole ligands, so a solid may be favoured within a window too. Of several, the one that gains most for each of its atoms is named, though another may be more stable. All four functionals put every checked deposition from a halide, a carbonyl or RuO4 too far uphill, by about half of its enthalpy's mean size, so a lack of growth, or etching, may be false even where they agree.", "doubt": "As the precursor lands, a ligand already lets go of much of its hold on the metal, so its binding includes that, and its first barriers aren't those of the whole molecule. Whether a search finds such a form is partly chance, and can make similar precursors' binding differ by over 2 eV. The precursor's carbon has no sink in the model's main runs, so any that stays shuts the face, and limits the growth by assumption. A lack of deposition by the precursor alone, or a window's upper end, is therefore no sign that it's stable. In the other limit, if its carbon can also become graphite with no barrier, which may be too easy, the precursor alone first goes on depositing at 450 °C in rev-vdW-DF2. Only bare C atoms and chains become graphite, so any other fragments can jam the face, and delay that by over 100 K.", "rev-vdW-DF2": {"outcomes": {"50 to 100 °C": "no growth of NiAl, with solid C favoured", "125 to 300 °C": "no growth of NiAl, with solid AlN favoured", "325 to 350 °C": "no growth of NiAl, with solid AlN favoured; the co-reactant by itself, from the clean face, goes on depositing its own metal", "375 °C": "the cycles deposit an excess of the co-reactant's metal, with solid AlN favoured; the co-reactant by itself, from the clean face, goes on depositing its own metal", "400 to 650 °C": "the cycles deposit an excess of the co-reactant's metal, with solid C favoured; the co-reactant by itself, from the clean face, goes on depositing its own metal"}, "°C": [100, 150, 200, 250, 300, 350, 400], "Ni in a cycle": [0, 0, 0, 0, 0, 0, 0], "Al in a cycle": [0, 0.0063, 0, 0.029, 0.067, 0.44, 2.3], "Ni from the precursor alone, with no sink for its carbon": [0, 0.014, 0, 0, 0, 0, 0], "Ni from the precursor alone, if its residues can form solids, and its carbon graphite, with no barrier": [0, 0.014, 0.0052, 0.025, 0.015, 0, 0.019], "atoms from Al(C2H5)3 alone, in one dose after a long exposure of the clean face": [0, 0, 0, 0.024, 0.13, 0.61, 2.4], "still_changing_in_the_last_cycle": "175, 250 and 300 °C", "C left in broken ligands by its first dose": [16, 15, 11, 11, 7.4, 6.0, 6.1], "at_350_°C_where_the_cycles_give_no_growth": {"left_on_each_nm2": {"Al*": 13, "Al(C2H5)*": 4.7, "C2*": 3.3, "N*": 2.3}, "most_limiting_step": "CHC* + H* → C2H2*, in the dose and purge of Al(C2H5)3. Its barrier on the bare face is 0.95 eV. Made ten times faster both ways, it raises the growth a few cycles later from 4.6e-05 to 0.0098, the most of 2 tried that pile up no residue. Over the last 20 of 200 more cycles the mean growth is 0.0063 with that haste, and 3.5e-05 without."}}, "r²SCAN+rVV10": {"outcomes": {"50 to 100 °C": "no growth of NiAl, with solid C favoured", "125 °C": "no growth of NiAl, with solid AlN favoured", "150 to 175 °C": "no growth of NiAl, with solid C favoured", "200 to 400 °C": "no growth of NiAl, with solid AlN favoured", "425 to 450 °C": "no growth of NiAl, with solid C favoured; the co-reactant by itself, from the clean face, goes on depositing its own metal", "475 to 650 °C": "the cycles deposit an excess of the co-reactant's metal, with solid C favoured; the co-reactant by itself, from the clean face, goes on depositing its own metal"}, "°C": [100, 150, 200, 250, 300, 350, 400], "Ni in a cycle": [0, 0, 0, 0, 0, 0, 0], "Al in a cycle": [0, 0, 0, 0, 0.012, 0.058, 0.24], "Ni from the precursor alone, with no sink for its carbon": [0, 0, 0, 0, 0, 0, 0], "Ni from the precursor alone, if its residues can form solids, and its carbon graphite, with no barrier": [0, 0, 0, 0, 0.0092, 0, 0], "atoms from Al(C2H5)3 alone, in one dose after a long exposure of the clean face": [0, 0, 0, 0.023, 0.012, 0.03, 0.14], "still_changing_in_the_last_cycle": "275 and 400 to 425 °C", "C left in broken ligands by its first dose": [16, 16, 12, 11, 10, 10, 9.9], "at_400_°C_where_the_cycles_give_no_growth": {"left_on_each_nm2": {"Al*": 13, "Al(C2H5)*": 4.7, "C2*": 3.5, "N*": 1.5}}}, "optB88-vdW": {"outcomes": {"50 °C": "no growth of NiAl, with solid C favoured", "75 to 400 °C": "no growth of NiAl, with solid AlN favoured", "425 to 450 °C": "no growth of NiAl, with solid C favoured; the co-reactant by itself, from the clean face, goes on depositing its own metal", "475 to 650 °C": "the cycles deposit an excess of the co-reactant's metal, with solid C favoured; the co-reactant by itself, from the clean face, goes on depositing its own metal"}, "°C": [100, 150, 200, 250, 300, 350, 400], "Ni in a cycle": [0, 0, 0, 0, 0, 0, 0], "Al in a cycle": [0, 0, 0, 0.014, 0, 0.046, 0.16], "Ni from the precursor alone, with no sink for its carbon": [0, 0.026, 0.023, 0, 0, 0, 0], "Ni from the precursor alone, if its residues can form solids, and its carbon graphite, with no barrier": [0, 0.026, 0.023, 0.015, 0.02, 0, 0.012], "atoms from Al(C2H5)3 alone, in one dose after a long exposure of the clean face": [0, 0, 0.0062, 0.019, 0, 0.025, 0.14], "still_changing_in_the_last_cycle": "300 and 350 to 400 °C", "C left in broken ligands by its first dose": [13, 15, 10, 7.7, 2.6, 2.0, 2.3], "at_400_°C_where_the_cycles_give_no_growth": {"left_on_each_nm2": {"Al*": 13, "Al(C2H5)*": 4.7, "C2*": 3.8, "N*": 1.4}}}, "RPBE": {"outcomes": {"50 to 275 °C": "no growth of NiAl", "300 to 600 °C": "no growth of NiAl, with solid C favoured", "625 to 650 °C": "no growth of NiAl, with solid C favoured; the co-reactant by itself, from the clean face, goes on depositing its own metal"}, "°C": [100, 150, 200, 250, 300, 350, 400], "Ni in a cycle": [0, 0, 0, 0, 0, 0, 0], "Al in a cycle": [0, 0, 0, 0, 0, 0, 0.0091], "Ni from the precursor alone, with no sink for its carbon": [0, 0, 0, 0, 0, 0, 0], "Ni from the precursor alone, if its residues can form solids, and its carbon graphite, with no barrier": [0, 0, 0, 0, 0, 0, 0], "still_changing_in_the_last_cycle": "500 to 625 °C", "C left in broken ligands by its first dose": [0, 0, 0, 0, 0, 0, 0], "at_400_°C_where_the_cycles_give_no_growth": {"left_on_each_nm2": {"C2*": 2.3, "Al*": 1.1, "C*": 0.15}}}, "rev-vdW-DF2, if every adsorbate crowds every other": {"50 to 75 °C": "no growth of NiAl, with solid C favoured", "100 to 400 °C": "no growth of NiAl, with solid AlN favoured", "425 to 500 °C": "no growth of NiAl", "525 to 600 °C": "no growth of NiAl; the precursor by itself deposits more if its residues can form Ni3C (which is unstable to its elements at 300 °C, and so stands for an impure film)", "625 to 650 °C": "no growth of NiAl, with solid C favoured"}}, "one_simulated_cycle": {"about": "Cycle 100 of rev-vdW-DF2's simulation at 400 °C, on each nm². Only the largest amounts are given.", "doses": [{"dose": "Ni(iPr-amd)2", "gases_given_off_less_taken_up": {"C2H4(g)": 0.013, "H2(g)": 0.0084}, "left_after_its_purge": {"Al*": 13, "Al(C2H5)*": 4.6, "C2*": 4.1, "N*": 0.38}, "change_in_solids": {}}, {"dose": "Al(C2H5)3", "gases_given_off_less_taken_up": {"C2H4(g)": 6.5, "H2(g)": 3.9, "Al(C2H5)3(g)": -2.3, "C2H2(g)": 0.42, "C2H6(g)": 0.0097}, "left_after_its_purge": {"Al*": 13, "Al(C2H5)*": 4.7, "C2*": 4.1, "N*": 0.38}, "change_in_solids": {"Al(s)": 2.3}}]}, "simulated_window_up_to_400_°C": {"rev-vdW-DF2": "none", "r²SCAN+rVV10": "none", "optB88-vdW": "none", "RPBE": "none", "agreement": "No functional has one.", "rev-vdW-DF2, if every adsorbate crowds every other": "none"}}